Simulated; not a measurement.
{"formula": "C6H3N5", "space_group": "P2_1/c", "property": "electric field gradients and quadrupole couplings", "method": {"name": "r²SCAN+rVV10", "program": "dft", "known_error": "In our tests on 74 crystals, 83 quadrupole couplings of various elements lay typically 10% from the measured ones, and within 25% four times in five, though small ones can be far off."}, "notes": ["The gradients are for atoms at rest. Vzz is the tensor's principal value of largest size. A coupling is the size of eQVzz/h, for the isotope's tabulated quadrupole moment Q (Stone, IAEA, INDC(NDS)-0833, 2021). A site's number counts its element's sites in the structure's order.", "Our tests had no ²H, and no ¹⁴N in a molecule. Where water or a CH₃, NH₃ or NH₄ group turns, a measured coupling is an average, and can be far smaller.", "The remaining notes are on the crystal's structure and ground state.", "In a crystal of molecules, the gap in r²SCAN+rVV10 was typically 35 to 45% narrower than by G₀W₀ in our tests."], "caution": "Some of these results are doubtful; see the notes after them.", "values": {"sites": {"C1": {"Vzz_1e21_V_per_m2": -1.43, "asymmetry": 0.42}, "C2": {"Vzz_1e21_V_per_m2": -3.41, "asymmetry": 0.03}, "C3": {"Vzz_1e21_V_per_m2": 4.09, "asymmetry": 0.31}, "C4": {"Vzz_1e21_V_per_m2": -2.13, "asymmetry": 0.04}, "C5": {"Vzz_1e21_V_per_m2": 2.92, "asymmetry": 0.4}, "C6": {"Vzz_1e21_V_per_m2": -3.71, "asymmetry": 0.27}, "H1": {"Vzz_1e21_V_per_m2": 2.66, "asymmetry": 0.04, "isotope": "2H", "quadrupole_coupling_size_MHz": 0.184, "highest_NQR_line_MHz": 0.14}, "H2": {"Vzz_1e21_V_per_m2": 2.78, "asymmetry": 0.06, "isotope": "2H", "quadrupole_coupling_size_MHz": 0.192, "highest_NQR_line_MHz": 0.147}, "H3": {"Vzz_1e21_V_per_m2": 2.73, "asymmetry": 0.07, "isotope": "2H", "quadrupole_coupling_size_MHz": 0.189, "highest_NQR_line_MHz": 0.145}, "N1": {"Vzz_1e21_V_per_m2": -8.1, "asymmetry": 0.66, "Vzz_axis": "at 42° to its shortest bond (to C)", "isotope": "14N", "quadrupole_coupling_size_MHz": 4.01, "highest_NQR_line_MHz": 3.67}, "N2": {"Vzz_1e21_V_per_m2": -8.15, "asymmetry": 0.15, "Vzz_axis": "towards a neighbouring C", "isotope": "14N", "quadrupole_coupling_size_MHz": 4.03, "highest_NQR_line_MHz": 3.17}, "N3": {"Vzz_1e21_V_per_m2": -10.4, "asymmetry": 0.22, "Vzz_axis": "at 56° to its shortest bond (to N)", "isotope": "14N", "quadrupole_coupling_size_MHz": 5.12, "highest_NQR_line_MHz": 4.12}, "N4": {"Vzz_1e21_V_per_m2": -3.9, "asymmetry": 0.86, "Vzz_axis": "at 90° to its shortest bond (to C)", "isotope": "14N", "quadrupole_coupling_size_MHz": 1.93, "highest_NQR_line_MHz": 1.86}, "N5": {"Vzz_1e21_V_per_m2": 8.58, "asymmetry": 0.91, "Vzz_axis": "at 47° to its shortest bond (to N)", "isotope": "14N", "quadrupole_coupling_size_MHz": 4.24, "highest_NQR_line_MHz": 4.15}}}, "structure": {"cell": {"a": 8.706, "b": 10.154, "c": 6.988, "beta": 99.51}, "sites": [["C", "4e", 0.0808, 0.0138, 0.2405], ["C", "4e", 0.0805, 0.539, 0.2705], ["C", "4e", 0.1492, 0.6007, 0.8205], ["C", "4e", 0.1764, 0.1061, 0.165], ["C", "4e", 0.3096, 0.6236, 0.8278], ["C", "4e", 0.4011, 0.5334, 0.7548], ["H", "4e", 0.0771, 0.6727, 0.878], ["H", "4e", 0.3619, 0.7138, 0.8895], ["H", "4e", 0.4751, 0.0419, 0.7459], ["N", "4e", 0.149, 0.2219, 0.0774], ["N", "4e", 0.2128, 0.5582, 0.2818], ["N", "4e", 0.2872, 0.2378, 0.5379], ["N", "4e", 0.3307, 0.0778, 0.1755], ["N", "4e", 0.398, 0.1787, 0.0935]], "relaxed_in": "r²SCAN+rVV10", "starting_structure": "a measured one from the Crystallography Open Database"}, "ground_state": {"method": "r²SCAN+rVV10", "program": "dft", "energy_above_hull_meV_per_atom": 381, "magnetic_order": "none"}, "notes_on_the_results": {"notes": ["By Löwdin's projections, N2's p orbital along the axis of Vzz holds 1.49 electrons, and the two across it 1.10 each on average; N3's p orbital along the axis of Vzz holds 1.50 electrons, and the two across it 1.03 each on average; N5's p orbital along the axis of Vzz holds 0.91 electrons, and the two across it 1.34 each on average. These counts move charge from anions to cations, so they compare only between sites with like neighbours, and to about 0.03 electron. In our tests such counts followed large changes of a gradient, but not always those of about 10%.", "Where the asymmetry is near 1, Vzz's sign and axis say little."]}, "run_times": {"this_property": ["r²SCAN+rVV10 single point with electric field gradients (56 atoms, 72 k-points): 22 s on 16 vCPUs (AMD EPYC).", "r²SCAN+rVV10 single point (56 atoms, 72 k-points): 49 s on 16 vCPUs (Intel Xeon).", "Together these used 19 vCPU-minutes."]}}